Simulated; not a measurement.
{"formula": "PtAs2", "space_group": "Pa-3", "property": "sound speeds, the Debye temperature, and rough estimates of the thermal conductivity", "method": {"name": "Christoffel's equation for sound, starting from the crystal as relaxed in PBE", "program": "dft", "run_in": "PBE", "by_quantity": ["Debye temperature, longitudinal speed of sound, transverse speed of sound: PBE, from the elastic constants"], "in_general": "The elastic constants, from strained cells in the ground state's own method, give the speeds and the Debye temperature. Cahill's model gives the conductivity of a glass, and Slack's formula a rough one for the crystal, with no scattering calculated and the anharmonicity guessed from Poisson's ratio. In our test on 51 measured crystals, with r²SCAN's elastic constants, Slack's was typically off by a factor of 2.6, either way. The ground state's own program gives the stresses. Our own scripts fit the elastic constants to them, and apply the published formulas."}, "structure": {"cell": {"a": 6.058}, "sites": [["Pt", "4a", 0, 0, 0], ["As", "8c", 0.3834, 0.3834, 0.3834]], "relaxed_in": "PBE", "starting_structure": "a measured one from the Crystallography Open Database"}, "values": {"longitudinal_sound_speed_of_a_polycrystal_in_km/s": 4.91, "shear_sound_speed_of_a_polycrystal_in_km/s": 2.86, "Debye_mean_of_the_sound_speeds_in_km/s": 3.15, "highest_sound_speed_in_any_direction_in_km/s": 5.31, "lowest_sound_speed_in_any_direction_in_km/s": 2.56, "acoustic_impedance_of_a_polycrystal_in_MRayl": 50.6, "Debye_temperature_from_the_elastic_constants_in_K": 354, "least_lattice_thermal_conductivity_at_300_K_by_Cahill's_model_in_W/(m_K)": 0.77, "lattice_thermal_conductivity_at_300_K_by_Slack's_formula_in_W/(m_K)": 12.7}, "notes_on_the_results": {"notes": ["Sound, from the elastic constants by the DFT code's PBE: in a polycrystal 4.91 km/s lengthwise and 2.86 in shear, from a bulk modulus of 136 GPa, a shear modulus of 84.0 GPa and a density of 10.31 g/cm³. Its acoustic impedance is 50.6 MRayl.", "The three waves' speeds in km/s are 5.31, 2.56 and 2.56 along a. Over all directions they range from 2.56 to 5.31.", "Debye temperature: 354 K, from a mean speed of 3.15 km/s, which is over the single crystal's directions and weights the slowest waves most.", "Cahill's model gives 0.77 W/(m K) at 300 K for the conductivity that its lattice would have as a glass, which is roughly the least that it could have.", "Slack's formula gives 13 W/(m K) at 300 K, for 12 atoms in the primitive cell and a Grüneisen parameter of 1.47, which is only guessed from Poisson's ratio, 0.24. No scattering of phonons was calculated."]}, "run_times": {"this_calculation": ["PBE relaxation in a fixed cell for the elastic constants, 2 runs (12 atoms, 11×11×11 k-mesh, 4 steps): 1.8 to 2.1 min each on 16 vCPUs (Intel Xeon)."]}}